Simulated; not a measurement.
{"formula": "NH4VO(PO4)·H2O", "space_group": "P2_1", "property": "orbital make-up of the electronic states", "method": {"name": "r²SCAN+U+rVV10 (U = 1 eV on V), with Löwdin's projections of the states", "program": "our DFT code", "known_error": "In our tests on eleven compounds of Cr to Ni, VASP's U, which acts on other orbitals than our DFT code's, gave the d states 1 to 9 points more of the valence edge, in one made the lowest empty state another band's, and moved the d states' centre up by up to 0.4 eV and the anion's p down by up to 0.6 in the five where those were compared, while another choice of orbitals often changes a share by 10 to 60% of itself."}, "notes": ["Our DFT code projects the states on free atoms' orbitals, made orthogonal by Löwdin's method, and our own script averages over energy, so counts and shares are approximate.", "A shell's centre is the mean energy of the middle 80% of its filled states, over all its element's atoms, and its marks are the means around their 10% and 90% points. Its count includes its share of the bonds, so a formally empty shell has one too.", "What a shell has below the lowest energy that is counted, as in the 2s bands of N, O and F, is left out, so its count can be short.", "Energies are from the valence-band top, and states are counted down to −12 eV. A shell may have gaps between its marks, so its centre is a mean and needn't be a level. Weight in a distant band can pull a mark far out, and the centre too.", "The U lowers the filled states of the shell that it acts on and raises the empty ones, so these figures depend on its size.", "The shares of the highest filled and the lowest empty state are means over any states that are degenerate with them. Those within 0.3 eV can differ, since a flatter band nearby can outweigh that state.", "The rest of the states lies in shells that aren't named, such as most elements' outer s, or in no orbital, as between the atoms. Most metals' empty p shells aren't projected on, so their neighbours' counts and shares take in part of that weight.", "The remaining notes are on the crystal's structure and ground state.", "r²SCAN+U+rVV10 can choose the wrong magnetic order, or give one to a crystal that really has none.", "A U can give moments to a compound with one d electron that really has none, as it does the metal SrVO₃, and VO₂, whose ions really pair."], "caution": "The crystal's structure or ground state is in some doubt; see the notes after the results.", "structure": {"cell": {"a": 7.666, "b": 4.715, "c": 8.42, "beta": 117.31}, "sites": [["N", "2a", 0.1391, 0, -0.1332], ["H", "2a", 0.0676, 0.0411, 0.419], ["H", "2a", 0.0128, 0.9752, 0.7514], ["H", "2a", 0.1316, 0.18, -0.0665], ["H", "2a", 0.1573, 0.8212, -0.0542], ["H", "2a", 0.243, 0.9339, 0.3807], ["H", "2a", 0.2566, 0.0206, 0.8392], ["V", "2a", 0.3534, 0.4099, 0.5885], ["P", "2a", 0.3867, 0.4648, 0.2198], ["O", "2a", 0.1915, 0.5098, 0.0603], ["O", "2a", 0.1812, 0.1007, 0.4019], ["O", "2a", 0.155, 0.5457, 0.5769], ["O", "2a", 0.3923, 0.5987, 0.396], ["O", "2a", 0.4371, 0.1483, 0.2463], ["O", "2a", 0.4418, 0.133, 0.7852]], "relaxed_in": "r²SCAN+U+rVV10 (U = 1 eV on V)", "starting_structure": "a measured one from the Crystallography Open Database"}, "values": {"filled_shells": {"N 2p": {"electrons_per_atom": 4.2, "centre_eV": -7.61, "lower_mark_eV": -8.2, "upper_mark_eV": -4.9}, "H 1s": {"electrons_per_atom": 0.4, "centre_eV": -8.04, "lower_mark_eV": -9.4, "upper_mark_eV": -6.6}, "V 3d": {"electrons_per_atom": 3.0, "centre_eV": -3.25, "lower_mark_eV": -6.5, "upper_mark_eV": -0.1}, "P 3p": {"electrons_per_atom": 1.1, "centre_eV": -6.0, "lower_mark_eV": -7.6, "upper_mark_eV": -3.2}, "O 2p": {"electrons_per_atom": 5.0, "centre_eV": -4.07, "lower_mark_eV": -7.8, "upper_mark_eV": -1.8}}, "shares_within_0.3_eV_of_the_valence_band_top_percent": {"V 3d": 71, "O 2p": 26, "P 3p": 1, "the rest": 2}, "shares_within_0.3_eV_of_the_conduction_band_bottom_percent": {"V 3d": 70, "O 2p": 25, "H 1s": 1, "the rest": 3}, "shares_of_the_highest_filled_state_percent": {"V 3d": 71, "O 2p": 27, "the rest": 2}, "shares_of_the_lowest_empty_state_percent": {"V 3d": 72, "O 2p": 24, "the rest": 3}, "other_spins_edge_below_the_valence_band_top_eV": 1.42, "other_spins_edge_above_the_conduction_band_bottom_eV": 0.73, "top_and_bottom_have_opposite_spins": false}, "ground_state": {"method": "r²SCAN+U+rVV10", "program": "our DFT code", "energy_above_hull_meV_per_atom": 19, "magnetic_order": "ferromagnetic", "kind_of_order_is_decided_in_this_method": false}, "notes_on_the_results": {"notes": ["The remaining notes are on the crystal's structure and ground state.", "The crystal's relaxation moved far from the starting structure.", "Its cell's a ends 13% longer than in the measured structure from which it began, which is beyond the usual error.", "The magnetic order is undecided, since the lowest states are too close to rank with confidence.", "The electrons with a U may settle in several states, and this is the lowest that a search found in this cell."]}, "run_times": {"this_property": ["Our DFT code, r²SCAN+U+rVV10 single point with density of states (30 atoms, 96 k-points, 768-point k-mesh for the density of states, spin-polarised): 2.5 min on 16 vCPUs (AMD EPYC)."]}}